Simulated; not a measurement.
{"formula": "CsPuTe2", "space_group": "R-3m", "property": "magnetic ordering temperature, exchange couplings and magnons", "method": {"name": "r²SCAN+rVV10 fit to collinear orders' energies, with a classical Monte Carlo", "program": "The DFT code and UppASD 6.0.2", "known_error": "Our tests had too few crystals with such spins to give its error."}, "notes": ["These values belong to the calculated collinear order, which may well not be the real one, and another order would have others.", "The couplings are from the energies of collinear orders, with the relaxed crystal held. 14 runs were made, in cells of up to 16 atoms. The k-meshes have 32 to 100 points. The order's distortion, which is averaged out of the structure, is left out of these runs too. It lowers the calculated order, so the model can understate that order's stability and its ordering temperature.", "The Curie–Weiss temperature is much rougher than an ordering temperature, and can have the wrong sign where couplings compete.", "With the same couplings, quantum spins S would have mean-field and Curie–Weiss temperatures (S + 1)/S times as large as these classical ones.", "The remaining notes are on the crystal's structure and ground state.", "A partly filled 5f shell has several states in r²SCAN, and a calculation can end in one that is up to 0.1 eV per atom above the lowest, with another gap and another ranking of the magnetic orders.", "r²SCAN+rVV10 can choose the wrong magnetic order, or give one to a crystal that really has none."], "caution": "Some of these results are doubtful; see the notes after them.", "structure": {"cell": {"a": 4.636, "c": 26.362}, "sites": [["Cs", "3a", 0, 0, 0], ["Pu", "3b", 0, 0, 0.5], ["Te", "6c", 0, 0, 0.2309]], "relaxed_in": "r²SCAN+rVV10", "starting_structure": "a calculated one from the Alexandria database"}, "values": {"curie_temperature_K": null}, "ground_state": {"method": "r²SCAN+rVV10", "program": "dft", "energy_above_hull_meV_per_atom": 0, "magnetic_order": "ferromagnetic", "kind_of_order_is_decided_in_this_method": false}, "notes_on_the_results": {"notes": ["The fit is too poor for any of the figures below to be given as a value. Such a misfit comes from couplings of more than two spins, from orbitals that are filled differently in different orders, or from longer couplings than could be fitted.", "They are fitted to E = −Σ J e·e over pairs of unit vectors, so a positive J favours parallel spins. There are 4 couplings, out to 9.3 Å, which take in those of longer bonds. Of the couplings, 3 are too small to tell from none, and taken as none. The fit misses the energies by 21 meV per spin, where those energies span 84 meV per spin. The spins are Pu 5.0 μB, by the orders' net moments. Spin–orbit coupling is left out, and the functional describes the f moments of Pu badly, so what follows may be far from the truth.", "The chief couplings in meV, each with the first atom's number of such neighbours: Pu–Pu −12.2 (6 at 9.27 Å).", "All of one atom's couplings add up to: Pu −73.2 meV.", "Cooled in UppASD, the model ends in a spiral or canted state, 55 meV per spin below this order. In that state the Pu–Pu pairs at 9.27 Å that are parallel in this order have a mean cosine of −0.50.", "In a classical Monte Carlo (UppASD) the cooled state orders at 47 K, against 142 K in mean field. That state isn't the collinear order that was calculated. In one direction its order has next to no stiffness, since its layers or chains are hardly coupled or since couplings cancel, and a lone layer or chain of such spins never quite orders. So the Monte Carlo's figure is only an estimate: the temperature at which the order spreads across the finite sample that was simulated, or across one of its layers. Whether and where the real crystal orders would depend on its anisotropy and on quantum fluctuations, which are left out. The Curie–Weiss temperature is −283 K for these classical spins.", "The remaining notes are on the crystal's structure and ground state.", "The ground state's moments on plutonium are the spins alone, without the orbital moments that spin–orbit coupling brings. The real moments on plutonium, and their order, may be quite different, or they may vanish.", "The magnetic order is undecided, since the lowest states are too close to rank with confidence.", "A distortion to a lower symmetry strains the crystal by up to 1.2%, which is averaged out in the structure that is given.", "In r²SCAN+rVV10, a gap as narrow as this crystal's is often half the real one, or less."]}, "run_times": {"this_property": ["r²SCAN+rVV10 single point, 4 runs (8 atoms, spin-polarised): from 80 s (100 k-points) to 9.8 min (60 k-points) on 4 vCPUs (Intel Xeon), summing to 15 min.", "r²SCAN+rVV10 single point, 10 runs (spin-polarised): from 49 s (8 atoms, 80 k-points) to 8.7 min (16 atoms, 40 k-points) on 16 vCPUs, summing to 33 min.", "UppASD, classical Heisenberg Monte Carlo temperature scan with the model's ground state (1 spin and 3 couplings per cell, supercells of some thousands of spins): 62 s on 16 vCPUs (AMD EPYC).", "Together these used 10 vCPU-hours."]}}